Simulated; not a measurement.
{"formula": "CsBeUSe3", "space_group": "Cmcm", "property": "magnetic ordering temperature, exchange couplings and magnons", "method": {"name": "r²SCAN+rVV10 fit to collinear orders' energies, with a classical Monte Carlo", "program": "The DFT code and UppASD 6.0.2", "known_error": "Our tests had too few crystals with such spins to give its error."}, "notes": ["These values belong to the calculated collinear order, which may well not be the real one, and another order would have others.", "The couplings are from the energies of collinear orders, with the relaxed crystal held. 12 runs were made, in cells of up to 24 atoms. The k-meshes have 32 to 81 points.", "The Curie–Weiss temperature is much rougher than an ordering temperature, and can have the wrong sign where couplings compete.", "With the same couplings, quantum spins S would have mean-field and Curie–Weiss temperatures (S + 1)/S times as large as these classical ones.", "The remaining notes are on the crystal's structure and ground state.", "A partly filled 5f shell has several states in r²SCAN, and a calculation can end in one that is up to 0.1 eV per atom above the lowest, with another gap and another ranking of the magnetic orders.", "The ground state's moments on uranium are the spins alone, without the orbital moments that spin–orbit coupling brings. The real moments on uranium, and their order, may be quite different, or they may vanish.", "r²SCAN puts the filled 5f levels of uranium too high and the empty ones too low, so the real gap may be much wider than r²SCAN's.", "With spin–orbit coupling a gap in r²SCAN+rVV10 is usually too narrow, so it needn't be nearer the real one than the gap without.", "r²SCAN+rVV10 can choose the wrong magnetic order, or give one to a crystal that really has none."], "caution": "Some of these results are doubtful; see the notes after them.", "values": {"neel_temperature_K": null}, "structure": {"cell": {"a": 4.118, "b": 15.716, "c": 11.183}, "sites": [["Cs", "4c", 0, 0.2641, 0.25], ["Be", "4c", 0, 0.544, 0.25], ["U", "4a", 0, 0, 0], ["Se", "4c", 0, 0.9542, 0.25], ["Se", "8f", 0, 0.3811, 0.5815]], "relaxed_in": "r²SCAN+rVV10", "starting_structure": "a calculated one, made by putting other elements into a structure from the Materials Project or the Crystallography Open Database and relaxing it with the learned potential PET-OMat"}, "ground_state": {"method": "r²SCAN+rVV10", "program": "dft", "energy_above_hull_meV_per_atom": 53, "magnetic_order": "antiferromagnetic"}, "notes_on_the_results": {"notes": ["The fit is too poor for any of the figures below to be given as a value. Such a misfit comes from couplings of more than two spins, from orbitals that are filled differently in different orders, or from longer couplings than could be fitted.", "They are fitted to E = −Σ J e·e over pairs of unit vectors, so a positive J favours parallel spins. There are 4 couplings, out to 8.1 Å, which take in those of longer bonds. Of the couplings, 2 are too small to tell from none, and taken as none. The model lacks a coupling between spins two steps apart along a row of neighbours, at 8.2 Å, which no order in a merely doubled cell can show. The fit misses the energies by 4.0 meV per spin, where those energies span 49 meV per spin. The spins are U 3.0 μB, by the orders' net moments. Spin–orbit coupling is left out, and the functional describes the f moments of U badly, so what follows may be far from the truth.", "The chief couplings in meV, each with the first atom's number of such neighbours and how their spins lie: U–U +19.0 (2 at 4.12 Å, parallel), −2.7 (4 at 6.94 Å, opposed).", "All of one atom's couplings add up to: U +49.0 meV. In such a sum each counts as positive where it favours this order. In the model, parallel spins lie 11 meV per spin above this order, with the structure held.", "In the model this order is stable against every small turn, so no spiral, canting or other order lies lower.", "In a classical Monte Carlo (UppASD) it orders at 74 K, against 190 K in mean field. In one direction its order has next to no stiffness, since its layers or chains are hardly coupled or since couplings cancel, and a lone layer or chain of such spins never quite orders. So the Monte Carlo's figure is only an estimate: the temperature at which the order spreads across the finite sample that was simulated, or across one of its layers. Whether and where the real crystal orders would depend on its anisotropy and on quantum fluctuations, which are left out. The Curie–Weiss temperature is +105 K for these classical spins.", "Magnons, by UppASD's linear spin-wave theory without anisotropy: their band is 58 meV wide, and long waves travel at 9.7 km/s in the fastest direction. The long waves' speed in the slowest direction couldn't be settled."]}, "run_times": {"this_property": ["r²SCAN+rVV10 single point, 12 runs (spin-polarised): from 52 s (12 atoms, 81 k-points) to 18 min (24 atoms, 36 k-points) on 16 vCPUs (Intel Xeon), summing to 1.9 h.", "UppASD, classical Heisenberg Monte Carlo temperature scan with the model's ground state and spin waves (2 spins and 6 couplings per cell, supercells of some thousands of spins): 19 s on 16 vCPUs (AMD EPYC).", "Together these used 30 vCPU-hours."]}}